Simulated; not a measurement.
{"formula": "Ca(NH3)2(BH4)2", "space_group": "Pbcn", "property": "lattice thermal conductivity", "of": {"temperature_K": 600}, "method": {"name": "the phonons' Boltzmann equation with three-phonon, four-phonon and isotope scattering, and wave-like tunnelling between branches, on forces from r²SCAN+rVV10", "program": "The DFT code, phono3py 4.13 and FourPhonon 1.3, with our own scripts for the force constants", "known_error": "In our tests near 300 K, some in PBEsol, crystals that were too anharmonic for this method or had imaginary modes came out at 0.3 to 4 times the measured value."}, "notes": ["The crystal is taken as perfectly ordered, and any mixing of its elements on one kind of site, as in a solid solution, would usually lower the conductivity, and greatly if their masses differ widely.", "Wavevectors q are in the reciprocal axes of the conventional cell.", "The remaining notes are on the crystal's structure and ground state.", "The gap in r²SCAN+rVV10 is typically 20 to 30% too narrow, by our tests."], "caution": "Some of these results are doubtful; see the notes after them.", "values": {"conductivity_W_per_m_K": null}, "structure": {"cell": {"a": 6.371, "b": 8.074, "c": 12.039}, "sites": [["Ca", "4c", 0, 0.2483, 0.25], ["B", "8d", 0.2309, 0.4714, 0.6583], ["N", "8d", 0.2571, 0.2553, 0.9133], ["H", "8d", 0.0953, 0.4534, 0.1083], ["H", "8d", 0.1136, 0.2933, 0.886], ["H", "8d", 0.1022, 0.0193, 0.1085], ["H", "8d", 0.177, 0.3263, 0.6658], ["H", "8d", 0.2335, 0.1434, 0.9498], ["H", "8d", 0.2054, 0.1674, 0.4771], ["H", "8d", 0.2425, 0.0254, 0.7523]], "relaxed_in": "r²SCAN+rVV10", "starting_structure": "a calculated one from the Materials Project"}, "ground_state": {"method": "r²SCAN+rVV10", "program": "dft", "energy_above_hull_meV_per_atom": 0, "magnetic_order": "none"}, "notes_on_the_results": {"notes": ["The conductivity isn't settled, since at 600 K the calculated widths of its phonons are on average 86.4% of their frequencies, counting none as over 100%, and we trust this perturbation theory only up to 8%. Without four-phonon scattering, whose calculated rates are unsure once they are so high, the mean width would be 12.8%. The fitted force constants give no imaginary phonon.", "Much of the heat would pass by tunnelling between modes, which this method overestimates in a crystal of weakly bound layers, chains or molecules. The solution itself came to 1.99 W/(m K), as a mean over directions. That and the figures below may be far off, and count as no values. In our tests, crystals that were too anharmonic mostly came out at 0.4 to 0.9 times their measured conductivities, but CuI at 4 times. The force constants were fitted to the forces in 36 randomly displaced supercells, with Born charges found by perturbation theory with r²SCAN.", "By direction, the solution came to 1.88 W/(m K) along a, 2.14 along b and 1.96 along c. The lowest isn't settled, since much of it is tunnelling between modes, which this method overestimates across weakly bound layers or chains.", "The heat capacity is 3.07 MJ/(m³ K). In displacements as large as classical thermal motion's, the cubic forces are 27% of the harmonic ones. The strongest bonds set that figure, which says little of a loosely held atom. Over all the modes, most of which carry little heat, the phonons' widths are on average 86.4% of their frequencies, and would be 12.8% without four-phonon scattering. Four-phonon collisions make 75% of the scattering of those that carry the heat.", "Half of the heat is carried by phonons below 24 cm⁻¹, and nine tenths below 62, in a spectrum that reaches 3541 and whose widest gap runs from 2466 to 3422. Half is carried by free paths of over 1.6 nm, in modes that hold 0.06% of the heat capacity. Half is carried by phonons that are faster than 2.7 km/s, and half by those that live longer than 0.70 ps. These medians follow whichever modes still carry the heat, so more scattering can raise them.", "By frequency, in steps of 50 cm⁻¹ from zero, the shares of the heat are 86, 6, 0, 0, 0, 2 and 4%, with 1% above 350. By branch, counted from the lowest at each wavevector, the first 6 carry 82, 9, 0, 1, 1 and 0%, and the other 222 together 8%.", "These are the 8 modes with the largest shares of the heat on this mesh of 45 wavevectors, each with its number of equivalent wavevectors, its frequency, speed and lifetime, and their joint share: branch 1 at q = (1/5, 0, 0), ×2, 26 cm⁻¹, 2.7 km/s, 1.2 ps, 38.4%; branch 1 at q = (0, 0, 1/3), ×2, 22 cm⁻¹, 2.2 km/s, 1.5 ps, 28.9%; branch 1 at q = (1/5, 0, 1/3), ×4, 44 cm⁻¹, 3.1 km/s, 0.12 ps, 9.4%; branch 2 at q = (0, 1/3, 0), ×2, 44 cm⁻¹, 3.0 km/s, 0.04 ps, 2.4%; branch 1 at q = (0, 1/3, 1/3), ×4, 47 cm⁻¹, 3.0 km/s, 0.02 ps, 2.0%; branch 2 at q = (1/5, 1/3, 0), ×4, 53 cm⁻¹, 2.8 km/s, 0.02 ps, 1.7%; branch 2 at q = (0, 0, 1/3), ×2, 30 cm⁻¹, 3.0 km/s, 0.04 ps, 1.3%; branch 2 at q = (0, 1/3, 1/3), ×4, 49 cm⁻¹, 2.6 km/s, 0.02 ps, 1.3%. The modes nearest Γ also stand for the longer waves that the mesh misses, so their shares, and those of the lowest frequencies, depend on the mesh. The four-phonon rates are sampled at random, so the lifetime and share of a mode that is scattered mostly that way can be far off.", "It would be 18% higher without four-phonon scattering, the same with one isotope of each element, and the same by relaxation times. Tunnelling between modes gives 99% of it, or 2.0 W/(m K), which is left out of the shares of the heat above. In grains of 100 nm, whose walls scatter every phonon, it is 1.99 W/(m K), or 100% as much. That includes 2.0 W/(m K) of tunnelling, which was calculated again with the walls' scattering added to the modes' widths. Of the heat in those grains, tunnelling aside, half is carried below 24 cm⁻¹ and nine tenths below 64, and the lowest three branches carry 91%. Tunnelling isn't calculated again for the mean values without four-phonon scattering and with one isotope of each element, but is held at 2.0 W/(m K).", "By the fitted force constants, the lowest optical mode at Γ is 47 cm⁻¹, moving the atoms mostly along a, with 45% of its kinetic energy on Ca, 24% on N, 19% on B and 12% on H; and the lowest mode of the waves that double the cell, at q = (0, 0, 1/2), is 31 cm⁻¹, moving the atoms mostly along a, with 41% of its kinetic energy on Ca, 26% on N, 19% on B and 13% on H. Under 40 cm⁻¹ the fit can be off by tens of cm⁻¹, and can hide a weak instability. A mode can be low because its atoms are heavy, so these shares needn't show which atom is held most loosely.", "At 600 K its phonons are strongly damped. Heat then also shifts their frequencies, which is left out, and can change the value by a third or more. The widths and the four-phonon share may be too high, and the conductivity too low, since the crystal has stiff bonds, with phonons up to 3541 cm⁻¹, and where such bonds swing, as in a molecular ion, this method can overstate four-phonon scattering. Hydrogen's zero-point motion is large, and its effect on the force constants is left out. In our test, r²SCAN gave LiH 1.5 times its measured conductivity, and NaH 3 times a pressed pellet's.", "A separate calculation of its harmonic spectrum, by frozen waves, found no imaginary mode at its own wavevectors."]}, "run_times": {"this_property": ["Drawing of randomly displaced supercells: 13 s on 4 vCPUs (AMD EPYC).", "r²SCAN+rVV10 single point, 40 runs: from 9 s (228 atoms, 2 k-points) to 44 s (380 atoms, 6 k-points) on 16 vCPUs (AMD EPYC), summing to 11 min.", "r²SCAN DFPT permittivity and Born charges with their ground state (76 atoms, 18 k-points, further k-points of its own for the field's response): 19 s on 16 vCPUs (AMD EPYC).", "phono3py and FourPhonon, phonon Boltzmann transport with three-phonon scattering and randomly sampled four-phonon processes, after a fit of force constants to given forces (76 atoms, 45 three-phonon q-points): 20 min on 16 vCPUs (AMD EPYC).", "Together these used 8.4 vCPU-hours."]}}